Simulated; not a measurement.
{"material": "amorphous In₀.₆Al₀.₄O₁.₅ on GaN", "family": "amorphous insulators on GaN and silicon carbide", "design": {"channel": "GaN", "host": "In", "guest": "Al", "share": 0.4, "nitrogen": 0}, "what": "one cell of amorphous In₀.₆Al₀.₄O₁.₅", "formula": "Al19In29O72", "method": "Quenched from the melt with the learned potential PET-MAD, which also gave the vibrations, and relaxed with its cell in r²SCAN (our DFT code). The gap with vibrations is from one snapshot, so its difference from the gap at rest is noisy. A gap is at Γ. It passes over one filled level for every 20 anions, and up to as many empty ones that are spread over fewer than ten atoms. The optical permittivity is from r²SCAN in VASP.", "check_against_measurements": {"summary": "Barriers for holes were compared with 18 photoemission values from three groups, mostly of simple oxides on GaN. A change of insulator within one group's values was 0.63 eV off, against 1.03 eV for predicting no change, but among the metal oxides alone it was hardly better than predicting no change. Barriers for electrons failed the same check (1.6 eV off, no better than no change), and oxynitrides, the interface's own dipole and the other properties are unchecked.", "properties": {"barrier for holes": {"bar": "missed, with an error in a change of 0.63 eV, where 0.5 was allowed and predicting no change gives 1.03", "least_change_taken_as_resolved": "0.65 eV"}}, "failed": {"barrier for electrons": "an error in a change of 1.63 eV, against a bar of 0.50 and 1.60 for predicting no change"}}, "known_limit": "Against 12 measured cases on GaN and SiC, ten of this method's conduction edges were within about 0.8 eV, as often high as low. MgO's was about 3 eV too low, and that of an oxide of Al and Ti 1.5 eV too high. So a change in the barrier for electrons between insulators was no better than predicting none.", "caveats": ["By our own rule, a cell is partly crystallised if its cations' strongest Bragg peak is over half a perfect crystal's. Glassy ones have 0.15 to 0.4 of it, and some lie between.", "The hybrid's gaps of these glasses can miss those of real films by about 2 eV either way. Silica's is 9.9 eV against a measured 8.9 (Afanas'ev and Stesmans, 2000), and MgO's barriers on GaN are 2.3 eV for holes and 0.1 for electrons, against a measured 1.2 and 2.8 (Supardan and colleagues, 2019)."], "quench_ps": 13.8, "partly_crystallised": false, "density_g_cm3": 5.33, "optical_permittivity_zz": 3.638, "gap_ev": {"r2scan": 1.965, "hse06": 3.002, "dielectric_dependent_pbe0": 3.97, "dielectric_dependent_pbe0_with_vibrations": 3.832}, "cations": {"Al": {"anions_around": 4.421, "median_bond_angstrom": 1.796}, "In": {"anions_around": 5.414, "median_bond_angstrom": 2.155}}, "largest_force_left_ev_angstrom": 0.036, "structure_from_learned_potential": {"lattice_angstrom": [[11.642, 0.0, 0.0], [0.0, 11.642, 0.0], [0.0, 0.0, 11.642]], "sites_fractional": [["O", 0.8992, 0.6537, 0.6913], ["Al", 0.5573, 0.2215, 0.9267], ["In", 0.8029, 0.8517, 0.1021], ["Al", 0.6886, 0.9985, 0.8136], ["In", 0.1487, 0.8824, 0.5026], ["O", 0.8538, 0.6962, 0.1811], ["O", 0.5952, 0.4726, 0.7685], ["O", 0.8767, 0.0489, 0.5606], ["O", 0.792, 0.3084, 0.227], ["In", 0.369, 0.8824, 0.0465], ["O", 0.5747, 0.2327, 0.5219], ["In", 0.6406, 0.349, 0.1362], ["O", 0.0022, 0.8777, 0.1674], ["O", 0.1127, 0.4991, 0.734], ["In", 0.325, 0.331, 0.0998], ["Al", 0.6886, 0.0147, 0.2679], ["O", 0.5753, 0.1171, 0.2561], ["Al", 0.2207, 0.073, 0.0039], ["O", 0.1832, 0.4836, 0.5033], ["In", 0.0764, 0.7916, 0.0188], ["O", 0.8106, 0.8739, 0.6429], ["O", 0.831, 0.4466, 0.7896], ["O", 0.0636, 0.4083, 0.9261], ["O", 0.5946, 0.6479, 0.2893], ["O", 0.6471, 0.6557, 0.5302], ["O", 0.1619, 0.0872, 0.1409], ["In", 0.0669, 0.691, 0.7147], ["O", 0.1199, 0.1046, 0.8935], ["In", 0.1968, 0.1744, 0.3027], ["O", 0.506, 0.2344, 0.0679], ["O", 0.3732, 0.0668, 0.016], ["O", 0.9022, 0.8031, 0.9692], ["In", 0.956, 0.7673, 0.3102], ["O", 0.1228, 0.265, 0.4921], ["O", 0.4505, 0.8625, 0.8831], ["O", 0.7308, 0.2404, 0.7027], ["O", 0.9786, 0.8707, 0.4542], ["O", 0.1912, 0.8022, 0.6581], ["Al", 0.3077, 0.2247, 0.8083], ["In", 0.7435, 0.3721, 0.3907], ["O", 0.9786, 0.4875, 0.213], ["O", 0.204, 0.9169, 0.9588], ["In", 0.9833, 0.1517, 0.4665], ["In", 0.2255, 0.138, 0.5784], ["In", 0.158, 0.9548, 0.7862], ["In", 0.4865, 0.7435, 0.5372], ["Al", 0.7073, 0.6574, 0.3927], ["Al", 0.5661, 0.7541, 0.8552], ["In", 0.3764, 0.6096, 0.0602], ["O", 0.7933, 0.7794, 0.396], ["O", 0.1047, 0.6621, 0.8942], ["O", 0.3598, 0.2065, 0.2275], ["O", 0.1439, 0.0495, 0.4275], ["Al", 0.1561, 0.5207, 0.8821], ["O", 0.5833, 0.3786, 0.3075], ["O", 0.2963, 0.5827, 0.2466], ["In", 0.4746, 0.2416, 0.3741], ["Al", 0.8377, 0.5494, 0.1979], ["O", 0.0048, 0.1801, 0.2904], ["O", 0.5091, 0.6328, 0.9353], ["O", 0.4091, 0.9691, 0.2073], ["O", 0.7228, 0.4301, 0.5669], ["Al", 0.8267, 0.897, 0.4913], ["Al", 0.4526, 0.1062, 0.1514], ["O", 0.3981, 0.6102, 0.4633], ["Al", 0.5475, 0.787, 0.2461], ["In", 0.7353, 0.5791, 0.6653], ["O", 0.8319, 0.2534, 0.4908], ["O", 0.4591, 0.255, 0.8148], ["O", 0.4944, 0.7192, 0.7173], ["O", 0.791, 0.5395, 0.3448], ["In", 0.7053, 0.5012, 0.9139], ["O", 0.6025, 0.0158, 0.6901], ["In", 0.9852, 0.0571, 0.1573], ["O", 0.254, 0.8335, 0.3617], ["In", 0.435, 0.5557, 0.7854], ["Al", 0.9266, 0.9796, 0.6889], ["O", 0.8359, 0.0383, 0.8007], ["In", 0.5584, 0.3355, 0.6651], ["In", 0.8344, 0.7841, 0.8057], ["O", 0.3991, 0.4463, 0.6471], ["O", 0.4498, 0.4567, 0.1269], ["In", 0.3867, 0.956, 0.3863], ["O", 0.6498, 0.106, 0.9112], ["Al", 0.8264, 0.3349, 0.6261], ["Al", 0.3365, 0.4841, 0.5153], ["O", 0.3082, 0.0772, 0.7435], ["Al", 0.9782, 0.4123, 0.7852], ["O", 0.3854, 0.899, 0.5653], ["Al", 0.2308, 0.7225, 0.2622], ["O", 0.3023, 0.5177, 0.9161], ["O", 0.9991, 0.8673, 0.7715], ["O", 0.6771, 0.8635, 0.8755], ["O", 0.519, 0.8385, 0.3847], ["In", 0.8069, 0.2067, 0.8715], ["O", 0.6507, 0.8823, 0.1924], ["O", 0.2289, 0.7468, 0.1097], ["In", 0.1438, 0.4917, 0.3159], ["O", 0.9664, 0.2089, 0.0385], ["O", 0.7264, 0.9993, 0.4156], ["O", 0.1702, 0.3433, 0.2131], ["O", 0.9645, 0.2585, 0.8131], ["In", 0.7004, 0.1101, 0.5616], ["O", 0.3529, 0.1251, 0.4451], ["O", 0.1006, 0.6671, 0.3197], ["Al", 0.1242, 0.3797, 0.6035], ["O", 0.9722, 0.3785, 0.6303], ["O", 0.3735, 0.3893, 0.4039], ["Al", 0.0689, 0.2463, 0.9251], ["O", 0.4519, 0.751, 0.1372], ["O", 0.7415, 0.5005, 0.0894], ["O", 0.2463, 0.2565, 0.9524], ["In", 0.9659, 0.3182, 0.1779], ["O", 0.6767, 0.3207, 0.9511], ["In", 0.4391, 0.9486, 0.7255], ["In", 0.4622, 0.5224, 0.3082], ["O", 0.702, 0.6599, 0.8269], ["O", 0.2187, 0.2847, 0.6972], ["O", 0.0808, 0.0323, 0.6442], ["O", 0.8113, 0.0239, 0.1736]]}, "structure_after_r2scan": {"lattice_angstrom": [[11.455, 0.086, -0.046], [0.086, 11.993, -0.067], [-0.046, -0.067, 11.328]], "sites_fractional": [["O", 0.9051, 0.6554, 0.671], ["Al", 0.561, 0.2261, 0.9272], ["In", 0.7942, 0.8468, 0.0806], ["Al", 0.696, 0.9978, 0.8341], ["In", 0.1419, 0.885, 0.4963], ["O", 0.8343, 0.7011, 0.1866], ["O", 0.5964, 0.4757, 0.7741], ["O", 0.8767, 0.0568, 0.5767], ["O", 0.7947, 0.3146, 0.2187], ["In", 0.376, 0.8871, 0.0508], ["O", 0.5673, 0.2254, 0.5328], ["In", 0.6348, 0.3576, 0.1356], ["O", 0.9943, 0.88, 0.1476], ["O", 0.1156, 0.4894, 0.7325], ["In", 0.3251, 0.3389, 0.0952], ["Al", 0.6864, 0.012, 0.2611], ["O", 0.5756, 0.1174, 0.2522], ["Al", 0.2223, 0.0708, 0.9991], ["O", 0.1756, 0.4783, 0.5], ["In", 0.076, 0.7902, 0.0012], ["O", 0.8249, 0.8774, 0.6477], ["O", 0.8388, 0.466, 0.8018], ["O", 0.0654, 0.4052, 0.9294], ["O", 0.5947, 0.6459, 0.2959], ["O", 0.6426, 0.6485, 0.5378], ["O", 0.1575, 0.0893, 0.1357], ["In", 0.0776, 0.6702, 0.7022], ["O", 0.1205, 0.1017, 0.8861], ["In", 0.1919, 0.1798, 0.2987], ["O", 0.4996, 0.2437, 0.0672], ["O", 0.3767, 0.0701, 0.0097], ["O", 0.9004, 0.7535, 0.969], ["In", 0.9496, 0.778, 0.2995], ["O", 0.1168, 0.2569, 0.4845], ["O", 0.4637, 0.8709, 0.8866], ["O", 0.7341, 0.2414, 0.7104], ["O", 0.9718, 0.8987, 0.4312], ["O", 0.1837, 0.7933, 0.6475], ["Al", 0.3107, 0.2247, 0.8045], ["In", 0.7522, 0.3749, 0.3871], ["O", 0.976, 0.4918, 0.2049], ["O", 0.2123, 0.9167, 0.959], ["In", 0.9784, 0.1368, 0.457], ["In", 0.2262, 0.1337, 0.5752], ["In", 0.17, 0.9444, 0.7813], ["In", 0.4779, 0.7417, 0.5415], ["Al", 0.711, 0.656, 0.4015], ["Al", 0.5687, 0.7557, 0.8583], ["In", 0.3734, 0.6143, 0.067], ["O", 0.7947, 0.7752, 0.411], ["O", 0.1206, 0.6553, 0.8841], ["O", 0.3556, 0.214, 0.2261], ["O", 0.1485, 0.0486, 0.42], ["Al", 0.1598, 0.5127, 0.8851], ["O", 0.5843, 0.377, 0.3147], ["O", 0.2918, 0.5837, 0.2481], ["In", 0.4743, 0.2425, 0.3762], ["Al", 0.835, 0.5574, 0.1999], ["O", 0.9979, 0.1794, 0.2805], ["O", 0.5087, 0.6413, 0.9428], ["O", 0.4017, 0.9817, 0.2076], ["O", 0.7218, 0.4204, 0.5696], ["Al", 0.8253, 0.8997, 0.492], ["Al", 0.4494, 0.1134, 0.149], ["O", 0.3913, 0.607, 0.4705], ["Al", 0.5527, 0.7824, 0.2536], ["In", 0.7433, 0.5697, 0.6655], ["O", 0.8291, 0.2454, 0.4834], ["O", 0.4622, 0.2567, 0.8116], ["O", 0.4835, 0.7183, 0.7233], ["O", 0.7964, 0.5403, 0.3523], ["In", 0.7056, 0.5105, 0.9192], ["O", 0.6153, 0.0085, 0.6998], ["In", 0.9786, 0.0568, 0.1451], ["O", 0.2544, 0.833, 0.3592], ["In", 0.4356, 0.5587, 0.7904], ["Al", 0.9319, 0.9812, 0.7032], ["O", 0.8431, 0.0399, 0.8203], ["In", 0.5604, 0.3403, 0.6682], ["In", 0.8435, 0.775, 0.7984], ["O", 0.3947, 0.447, 0.6548], ["O", 0.4528, 0.4611, 0.1303], ["In", 0.3845, 0.9566, 0.3877], ["O", 0.65, 0.109, 0.9228], ["Al", 0.8285, 0.3212, 0.6211], ["Al", 0.3313, 0.4827, 0.5192], ["O", 0.3132, 0.0807, 0.7427], ["Al", 0.9795, 0.412, 0.7853], ["O", 0.3785, 0.9017, 0.572], ["Al", 0.227, 0.7227, 0.2609], ["O", 0.3072, 0.5062, 0.9274], ["O", 0.0053, 0.873, 0.7967], ["O", 0.6914, 0.864, 0.8982], ["O", 0.5187, 0.8375, 0.393], ["In", 0.8144, 0.2069, 0.8843], ["O", 0.6482, 0.8787, 0.1935], ["O", 0.2231, 0.7409, 0.1044], ["In", 0.1359, 0.5, 0.3104], ["O", 0.9601, 0.2102, 0.0275], ["O", 0.7282, 0.9998, 0.4145], ["O", 0.1644, 0.3487, 0.2082], ["O", 0.9661, 0.2628, 0.8031], ["In", 0.6995, 0.1105, 0.568], ["O", 0.3586, 0.1236, 0.446], ["O", 0.0938, 0.6745, 0.3225], ["Al", 0.1205, 0.3709, 0.5951], ["O", 0.9671, 0.3818, 0.624], ["O", 0.3744, 0.3901, 0.4073], ["Al", 0.0742, 0.2434, 0.9169], ["O", 0.4436, 0.7555, 0.1503], ["O", 0.7311, 0.5076, 0.0965], ["O", 0.2437, 0.2566, 0.9474], ["In", 0.9694, 0.3228, 0.1697], ["O", 0.6792, 0.3243, 0.9512], ["In", 0.4467, 0.9585, 0.7287], ["In", 0.4635, 0.5212, 0.3149], ["O", 0.6998, 0.6664, 0.8211], ["O", 0.2179, 0.2806, 0.6912], ["O", 0.0858, 0.0178, 0.64], ["O", 0.8038, 0.0185, 0.1565]]}, "run_times": ["r²SCAN and HSE06 on the channel's crystal in our DFT code (4 atoms): 11 s on 16 vCPUs (Intel Xeon).", "melt, quench and vibrations of the glass with PET-MAD, 6 runs (120 atoms): 2,015 to 5,563 s each on 4 vCPUs (AMD EPYC).", "r²SCAN relaxation of the glass in our DFT code, 6 runs (120 atoms): 135 to 402 s each on 16 vCPUs (Intel Xeon).", "levels of the glass in our DFT code, once with HSE06 and twice with dielectric-dependent PBE0, 6 runs (120 atoms): 400 to 632 s each on 16 vCPUs (Intel Xeon).", "melt and quench of the insulator on the channel with PET-MAD, 10 runs (302 atoms): 809 to 1,799 s each on 16 vCPUs (AMD EPYC, Intel Xeon).", "r²SCAN relaxation of the stack in our DFT code, 10 runs (392 atoms): 377 to 898 s each on 16 vCPUs (Intel Xeon)."]}